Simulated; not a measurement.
{"formula": "Li2Sc2PaSe6", "space_group": "C2/m", "property": "magnetic ordering temperature, exchange couplings and magnons", "method": {"name": "r²SCAN fit to collinear orders' energies, with a classical Monte Carlo", "program": "The DFT code and UppASD 6.0.2", "known_error": "Our tests had too few crystals with such spins to give its error."}, "notes": ["These values belong to the calculated collinear order, which may well not be the real one, and another order would have others.", "The couplings are from the energies of collinear orders, with the relaxed crystal held. 10 runs were made, in cells of up to 22 atoms. The k-meshes have 40 to 50 points.", "The Curie–Weiss temperature is much rougher than an ordering temperature, and can have the wrong sign where couplings compete.", "With the same couplings, quantum spins S would have mean-field and Curie–Weiss temperatures (S + 1)/S times as large as these classical ones.", "The remaining notes are on the crystal's structure and ground state.", "Few compounds of Pa have been made, so a missing competing phase is likelier than usual.", "A partly filled 5f shell has several states in r²SCAN, and a calculation can end in one that is up to 0.1 eV per atom above the lowest, with another gap and another ranking of the magnetic orders.", "r²SCAN puts the filled 5f levels of protactinium too high and the empty ones too low, so the real gap may be much wider than r²SCAN's.", "The ground state's two gaps alone don't show whether spin–orbit coupling has inverted the bands.", "With spin–orbit coupling a gap in r²SCAN is usually too narrow, unless the bands are inverted, so it needn't be nearer the real one than the gap without.", "r²SCAN can choose the wrong magnetic order, or give one to a crystal that really has none."], "caution": "The crystal's structure or ground state is in some doubt; see the notes after the results.", "structure": {"cell": {"a": 6.85, "b": 11.919, "c": 6.855, "beta": 109.72}, "sites": [["Li", "4g", 0, 0.1676, 0], ["Sc", "4h", 0, 0.3341, 0.5], ["Pa", "2c", 0, 0, 0.5], ["Se", "4i", 0.2635, 0, 0.2573], ["Se", "8j", 0.2491, 0.3252, 0.2588]], "relaxed_in": "r²SCAN", "starting_structure": "a calculated one from the Alexandria database"}, "values": {"curie_temperature_K": null}, "ground_state": {"method": "r²SCAN", "program": "dft", "energy_above_hull_meV_per_atom": 23, "magnetic_order": "ferromagnetic", "kind_of_order_is_decided_in_this_method": false}, "notes_on_the_results": {"notes": ["Because of the f moments of Pa, none of the figures below is given as a value.", "They are fitted to E = −Σ J e·e over pairs of unit vectors, so a positive J favours parallel spins. There are 5 couplings, out to 8.9 Å, which take in those of longer bonds. They have as many terms as there are energies, so nothing tests the fit. The spins are Pa 1.0 μB, by the orders' net moments. Spin–orbit coupling is left out, and the functional describes the f moments of Pa badly, so what follows may be far from the truth.", "The chief couplings in meV, each with the first atom's number of such neighbours: Pa–Pa +0.82 (2 at 6.85 Å), +0.07 (2 at 6.85 Å), +0.82 (4 at 6.87 Å), −0.02 (2 at 7.89 Å), +0.01 (4 at 8.85 Å).", "All of one atom's couplings add up to: Pa +5.07 meV.", "In the model this order is stable against every small turn, so no spiral, canting or other order lies lower.", "In a classical Monte Carlo (UppASD) it orders at 12 K, against 20 K in mean field. The Curie–Weiss temperature is +20 K for these classical spins.", "Magnons, by UppASD's linear spin-wave theory without anisotropy: their band is 15 meV wide, and the stiffness D of ħω = Dq² is 43 meV Å², the geometric mean of three principal values that run from 5.7 to 120. That is an exchange stiffness A of 0.06 pJ/m.", "The remaining notes are on the crystal's structure and ground state.", "The ground state's moments on protactinium are the spins alone, without the orbital moments that spin–orbit coupling brings. The real moments on protactinium, and their order, may be quite different, or they may vanish.", "The magnetic order is undecided, since the lowest states are too close to rank with confidence."]}, "run_times": {"this_property": ["r²SCAN single point, 10 runs (22 atoms, spin-polarised): from 26 s (40 k-points) to 60 s (50 k-points) on 16 vCPUs (Intel Xeon), summing to 6.1 min.", "UppASD, classical Heisenberg Monte Carlo temperature scan with the model's ground state and spin waves (1 spin and 7 couplings per cell, supercells of some thousands of spins): 16 s on 16 vCPUs (Intel Xeon).", "Together these used 1.7 vCPU-hours."]}}